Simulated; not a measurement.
{"formula": "Hf3Ni4Bi2Sb2", "space_group": "I-42m", "property": "Mössbauer parameters", "of": {"nucleus": "121Sb"}, "method": {"name": "r²SCAN", "program": "dft", "known_error": "In our tests its isomer shifts missed 16 measured ones by 0.5 mm/s on average, and its quadrupole couplings missed 83 measured ones of various elements, three of them Sb's, by 10% in the median."}, "notes": ["The parameters are for atoms at rest. Velocities are for the γ ray of 37.13 keV. The coupling is eQVzz, for the ground level's tabulated quadrupole moment Q of −543 mb (Stone, IAEA, INDC(NDS)-0833, 2021).", "The isomer shift is against InSb, from the density at the nucleus by a straight line that is fitted to the measured shifts of 16 sites. In our tests that line put InSb itself at +0.47 mm/s, and not at zero. How well it ranks similar crystals hasn't been tested.", "Spin–orbit coupling is left out, which can move the gradients at and beside Hf, Bi and Sb. In our tests it moved some heavy elements' by next to nothing, and Bi's in Bi₂Se₃ by over half.", "Where the asymmetry is near 1, the signs and Vzz's axis say little."], "caution": "The crystal's structure or ground state is in some doubt; see the notes after the results.", "values": {"sites": {"Sb": {"isomer_shift_mm_per_s": 2.27, "quadrupole_coupling_mm_per_s": -1.84, "Vzz_1e21_V_per_m2": 4.2, "asymmetry": 0.84, "Vzz_axis": "at right angles to c"}}}, "structure": {"cell": {"a": 6.129, "c": 11.95}, "sites": [["Hf", "2a", 0, 0, 0], ["Hf", "4d", 0, 0.5, 0.25], ["Ni", "8i", 0.2359, 0.2359, 0.1261], ["Bi", "4e", 0, 0, 0.2689], ["Sb", "4c", 0, 0.5, 0]], "relaxed_in": "r²SCAN", "starting_structure": "a calculated one from the Open Quantum Materials Database"}, "ground_state": {"method": "r²SCAN", "program": "dft", "energy_above_hull_meV_per_atom": 11, "magnetic_order": "none"}, "notes_on_the_results": {"notes": ["By Löwdin's projections, Sb's valence shell holds 1.55 s and 3.81 p electrons, of which the p orbital along the axis of Vzz holds 1.27 electrons, and the two across it 1.27 each on average. These counts move charge from anions to cations, so they compare only between sites with like neighbours, and to about 0.03 electron. In our tests an imbalance of under 0.2 electron followed the gradient poorly. In a few test crystals an s electron was worth about −19 mm/s of shift, and a p electron +1.", "The remaining notes are on the crystal's structure and ground state.", "Without spin–orbit coupling, a narrow gap in r²SCAN of a compound of Sb, Te, Hg or Tl can be too wide as well as too narrow."]}, "run_times": {"this_property": ["r²SCAN single point with electric field gradients (11 atoms, 200 k-points): 26 s on 4 vCPUs (AMD EPYC).", "r²SCAN single point (11 atoms, 200 k-points): 37 s on 4 vCPUs (AMD EPYC).", "Together these used 4.2 vCPU-minutes."]}}